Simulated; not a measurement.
{"material": "Fm-3m ZrN(100) on Pmmn Cu₃Al(001)", "family": "joints between two conductors", "design": {"substrate": "Cu3Al", "film": "ZrN", "fit": 1}, "method": "One abrupt interface between two stoichiometric slabs in vacuum, at 0 K, with the film strained to the substrate. Indices are on the axes of each space group's standard setting. Each crystal was relaxed beforehand in r²SCAN+rVV10 in VASP. The learned potential PET-MAD ranked its faces and endings, and with D3 chose the arrangement, and but for magnetic metals and some other magnets set the film's thinning and inner displacements and each slab's far face, which DFT holds as they are. r²SCAN+rVV10 in our DFT code (PAW, 480 eV, dipole correction) relaxed up to 6 Å on each side of the interface, and the same atoms of each slab alone, for up to three pairs of endings. The values are those of the pair with the highest work of separation less the cost of its two cuts, which is the potential's less what the bare slabs gain in DFT.", "check_against_measurements": {"summary": "The works were compared with published values for 30 pairs. The 6 pairs of solid elements, whose values rest on estimated surface energies, were 0.27 J/m² off (root mean square), but the 24 of a metal on a carbide, nitride or boride, mostly measured as liquid drops and then raised by 28% (the median by which the solid metals' calculated surface energies exceed their liquids' measured surface tensions), were 1.3 J/m² too high on average, and their differences hardly beat predicting none (1.15 against 1.26 J/m²). The work functions of 41 faces, nearly all of elements, were 0.31 eV off, and 0.11 eV too low on average. Works between other compounds, and the distance, are unchecked. About a fifth of the library was added after this comparison: most of its magnets, ordered alloys and semimetals, every crystal of over 24 atoms, and those with Pr, Nd or a noble gas.", "properties": {"work of separation": {"bar": "missed, with an error in a change of 1.18 J/m², against a bar of 0.45 and 1.44 for predicting no change", "least_change_taken_as_resolved": "1.45 J/m²"}, "contact potential": {"bar": "missed, with an error in a change of 0.41 eV, against a bar of 0.30 and 0.82 for predicting no change", "least_change_taken_as_resolved": "0.45 eV"}}}, "warnings": ["Nothing tests how far the two crystals would react in time, or whether this interface could be grown. Other faces, endings or oxygen contents can give very different values."], "substrate": {"formula": "Cu3Al", "space_group": "Pmmn", "lattice_lengths_A": [4.175, 5.096, 4.498], "face": "(001)", "cells_in_the_ending": 1, "outer_planes_before_relaxing": "Cu₂, CuAl at 0.8 Å, CuAl at 2.3 Å", "on_the_relaxed_bare_face": "each element's outermost atom lies at a depth of 0.0 Å for Cu and 0.5 Å for Al", "bare_work_function_eV": 4.81}, "film": {"formula": "ZrN", "space_group": "Fm-3m", "lattice_lengths_A": [4.58, 4.58, 4.58], "face": "(100)", "cells_in_the_ending": 1, "outer_planes_before_relaxing": "ZrN, ZrN at 2.3 Å", "on_the_relaxed_bare_face": "each element's outermost atom lies at a depth of 0.0 Å for N and 0.2 Å for Zr", "note": "The lattice lengths are the unstrained crystal's, and the bare levels the strained film's.", "bare_work_function_eV": 2.22}, "fit": "8 cells of ZrN(100) on 4 of Cu₃Al(001), with [01-1] along [110], in 85.1 Å² and 192 atoms; the film is strained by +3.6% and −2.1% in the plane and +0.0% along its normal", "values": {"work_of_separation_J_per_m2": 2.08, "shortest_distance_across_A": 2.1, "contact_potential_eV": -2.6}, "standard_errors": {}, "definitions": {"work_of_separation_J_per_m2": "The energy to part the interface into two relaxed slabs, with the film still strained.", "shortest_distance_across_A": "The shortest distance between an atom of the substrate and one of the film.", "contact_potential_eV": "The film's work function less the substrate's, on the bare faces that join."}, "search": ["the learned potential PET-MAD, with D3's dispersion, relaxed 32 placings of 2 pairs of endings, and has a work of separation of 2.27 J/m² for this one", "Cu₃Al ends, before relaxing and in one cell of its face, in Cu₂, CuAl at 0.8 Å, CuAl at 2.3 Å", "ZrN ends, before relaxing and in one cell of its face, in ZrN, ZrN at 2.3 Å"], "other_endings": ["in the same DFT with Cu₃Al ending in CuAl, Cu₂ at 0.8 Å, Cu₂ at 2.2 Å, which ranks 0.15 J/m² behind: contact potential −2.28 eV and work of separation 1.96 J/m², with a bare work function of 4.50 eV for Cu₃Al and N–Al nearest across (its joined cell's furthest atom, of Cu, moved 0.39 Å)"], "bonding": "shortest distance across 2.10 Å (N–Al, the film's atom first); contacts within 1.17 times their covalent radii and 0.7 Å of both atoms' shortest: N–Al 1.2 per nm² at 2.10 Å, N–Cu 2.3 per nm² at 2.31–2.36 Å, Zr–Cu 18.8 per nm² at 2.67–3.28 Å, Zr–Al 2.3 per nm² at 3.39–3.41 Å", "structure": {"cell_A": [[4.175, 5.096, 0.0], [-8.35, 10.192, 0.0], [0.0, 0.0, 40.32]], "symbols": "Cu Cu Cu Al Al Cu Cu Cu Cu Cu Cu Al Al Cu Cu Cu Cu Cu Cu Al Al Cu Cu Cu Cu Cu Cu Al Al Cu Cu Cu Cu Cu Cu Al Al Cu Cu Cu Cu Cu Cu Al Al Cu Cu Cu Cu Cu Cu Al Al Cu Cu Cu Cu Cu Cu Al Al Cu Cu Cu Cu Cu Cu Al Al Cu Cu Cu Cu Cu Cu Al Al Cu Cu Cu Cu Cu Cu Al Al Cu Cu Cu Cu Cu Cu Al Al Cu Cu Cu Zr N Zr N Zr N Zr N Zr N Zr N Zr N Zr N Zr N Zr N Zr N Zr N Zr N Zr N Zr N Zr N Zr N Zr N Zr N Zr N Zr N Zr N Zr N Zr N Zr N Zr N Zr N Zr N Zr N Zr N Zr N Zr N Zr N Zr N Zr N Zr N Zr N Zr N Zr N Zr N Zr N Zr N Zr N Zr N Zr N Zr N Zr N Zr N", "substrate_atoms": 96, "positions_from_the_learned_potential_A": [[-2.09, 6.36, 7.39], [-2.09, 8.93, 7.39], [-0.0, 10.19, 7.99], [-4.18, 7.64, 7.91], [-2.09, 5.1, 9.53], [-2.09, 7.64, 9.54], [-4.18, 6.38, 10.24], [-4.18, 8.91, 10.24], [-2.09, 6.37, 11.72], [-2.09, 8.92, 11.71], [-4.18, 5.1, 12.44], [-4.18, 7.64, 12.46], [-2.09, 5.1, 13.91], [-2.09, 7.64, 13.92], [-4.16, 6.36, 14.66], [-4.19, 8.93, 14.66], [-2.07, 6.37, 16.19], [-2.1, 8.93, 16.12], [-0.04, 10.17, 16.86], [-4.18, 7.65, 16.8], [-2.12, 5.05, 18.44], [-2.06, 7.77, 18.38], [-4.15, 6.39, 18.93], [-4.2, 8.9, 18.95], [-2.09, 11.46, 7.39], [-6.26, 8.93, 7.39], [-4.18, 10.19, 7.99], [-4.18, 12.74, 7.91], [-2.09, 10.19, 9.53], [-2.09, 12.74, 9.54], [-4.18, 11.47, 10.24], [-4.18, 14.01, 10.24], [-2.09, 11.47, 11.72], [-6.26, 8.92, 11.71], [-4.18, 10.19, 12.44], [-4.18, 12.74, 12.46], [-2.09, 10.19, 13.91], [-2.09, 12.74, 13.92], [-4.17, 11.45, 14.65], [-4.17, 14.01, 14.64], [-2.08, 11.45, 16.12], [-6.28, 8.92, 16.18], [-4.14, 10.21, 16.87], [-4.18, 12.69, 16.82], [-2.09, 10.2, 19.36], [-2.11, 12.63, 18.37], [-4.27, 11.59, 19.24], [-4.12, 14.04, 18.82], [-6.26, 11.46, 7.39], [2.09, 3.83, 7.39], [-4.18, 15.29, 7.99], [-0.0, 2.55, 7.91], [-6.26, 10.19, 9.53], [-6.26, 12.74, 9.54], [-0.0, 1.28, 10.24], [-0.0, 3.81, 10.24], [-6.26, 11.47, 11.72], [2.09, 3.82, 11.71], [0.0, 0.0, 12.44], [0.0, 2.55, 12.46], [-6.26, 10.19, 13.91], [2.09, 2.55, 13.92], [0.0, 1.28, 14.63], [0.0, 3.82, 14.63], [-6.26, 11.45, 16.12], [2.09, 3.8, 16.13], [0.0, 0.03, 16.76], [-0.0, 2.55, 16.85], [-6.24, 10.23, 18.44], [2.07, 2.54, 18.38], [-0.07, 1.26, 19.04], [0.08, 3.83, 19.05], [2.09, 6.36, 7.39], [-2.09, 3.83, 7.39], [-0.0, 5.09, 7.99], [-0.0, 7.64, 7.91], [2.09, 5.1, 9.53], [2.09, 7.64, 9.54], [-0.0, 6.38, 10.24], [-0.0, 8.91, 10.24], [2.09, 6.37, 11.72], [-2.09, 3.82, 11.71], [0.0, 5.1, 12.44], [0.0, 7.64, 12.46], [2.09, 5.1, 13.91], [-2.09, 2.55, 13.92], [-0.0, 6.38, 14.64], [-0.01, 8.93, 14.65], [2.08, 6.39, 16.13], [-2.09, 3.84, 16.12], [0.0, 5.07, 16.76], [0.01, 7.7, 16.83], [2.09, 5.09, 18.34], [-2.07, 2.55, 18.38], [-0.06, 6.33, 18.81], [0.11, 8.77, 19.29], [-1.05, 1.3, 32.74], [1.3, 1.62, 32.93], [3.38, 4.16, 30.56], [-1.05, 1.3, 30.59], [-1.05, 1.3, 28.29], [0.77, 6.08, 28.29], [3.38, 4.16, 25.99], [-1.05, 1.3, 25.99], [-1.05, 1.3, 23.71], [3.38, 4.17, 23.62], [3.37, 4.19, 21.34], [3.1, 6.39, 21.48], [1.03, 3.85, 32.74], [3.38, 4.16, 32.93], [1.29, 1.62, 30.56], [1.03, 3.85, 30.59], [1.03, 3.85, 28.29], [-1.31, 3.53, 28.29], [1.29, 1.62, 25.99], [1.03, 3.85, 25.99], [1.03, 3.84, 23.71], [1.3, 1.62, 23.62], [-6.98, 11.83, 21.32], [1.05, 3.85, 21.48], [-1.58, 5.76, 32.74], [0.77, 6.08, 32.93], [-1.32, 3.53, 30.56], [-1.58, 5.76, 30.59], [-1.58, 5.76, 28.29], [-3.92, 5.44, 28.29], [-1.31, 3.53, 25.99], [-1.58, 5.76, 25.99], [-1.57, 5.76, 23.72], [-1.32, 3.52, 23.62], [-1.39, 3.51, 21.32], [-1.64, 5.74, 21.55], [0.51, 8.3, 32.74], [-1.31, 3.53, 32.93], [0.77, 6.08, 30.56], [0.51, 8.3, 30.59], [0.51, 8.31, 28.29], [-1.84, 7.99, 28.29], [0.77, 6.08, 25.99], [0.51, 8.31, 25.99], [0.5, 8.29, 23.72], [0.76, 6.07, 23.62], [0.8, 6.05, 21.33], [0.5, 8.31, 21.47], [-4.19, 7.67, 32.74], [-1.84, 7.99, 32.93], [-3.92, 5.44, 30.56], [-4.18, 7.67, 30.59], [-4.19, 7.67, 28.29], [-2.36, 12.45, 28.29], [-3.92, 5.44, 25.99], [-4.19, 7.67, 25.99], [-4.19, 7.67, 23.75], [-3.94, 5.43, 23.68], [-3.92, 5.44, 21.47], [-4.19, 7.67, 21.53], [-2.1, 10.22, 32.74], [-3.92, 5.44, 32.93], [-1.84, 7.99, 30.56], [-2.1, 10.22, 30.59], [-2.1, 10.22, 28.29], [-4.45, 9.9, 28.29], [-1.84, 7.99, 25.99], [-2.1, 10.22, 25.99], [-2.1, 10.22, 23.7], [-1.84, 7.98, 23.62], [-1.89, 7.91, 21.29], [-2.1, 10.21, 21.45], [-6.8, 9.58, 32.74], [-4.45, 9.9, 32.93], [-2.36, 12.45, 30.56], [-6.79, 9.58, 30.59], [-6.79, 9.58, 28.29], [3.38, 4.16, 28.29], [-2.36, 12.45, 25.99], [-6.79, 9.58, 25.99], [-6.81, 9.58, 23.72], [-2.36, 12.44, 23.62], [-2.32, 12.52, 21.28], [-6.74, 9.6, 21.55], [-4.71, 12.13, 32.74], [-2.36, 12.45, 32.93], [-4.45, 9.9, 30.56], [-4.71, 12.13, 30.59], [-4.71, 12.13, 28.29], [1.29, 1.62, 28.29], [-4.45, 9.9, 25.99], [-4.71, 12.13, 25.99], [-4.7, 12.14, 23.72], [-4.44, 9.91, 23.68], [-4.46, 9.9, 21.47], [-4.7, 12.13, 21.47]], "relaxed_positions_A": [[-2.09, 6.36, 7.39], [-2.09, 8.93, 7.39], [0.0, 10.19, 7.99], [-4.18, 7.64, 7.91], [-2.09, 5.1, 9.53], [-2.09, 7.64, 9.54], [-4.18, 6.38, 10.24], [-4.18, 8.91, 10.24], [-2.09, 6.37, 11.72], [-2.09, 8.92, 11.71], [-4.18, 5.1, 12.44], [-4.18, 7.64, 12.46], [-2.09, 5.1, 13.91], [-2.09, 7.64, 13.92], [-4.16, 6.37, 14.69], [-4.19, 8.92, 14.69], [-2.07, 6.39, 16.21], [-2.1, 8.93, 16.15], [-0.03, 10.18, 16.88], [-4.18, 7.65, 16.87], [-2.1, 5.09, 18.49], [-2.06, 7.77, 18.46], [-4.17, 6.37, 18.99], [-4.19, 8.91, 19.0], [-2.09, 11.46, 7.39], [-6.26, 8.93, 7.39], [-4.18, 10.19, 7.99], [-4.18, 12.74, 7.91], [-2.09, 10.19, 9.53], [-2.09, 12.74, 9.54], [-4.18, 11.47, 10.24], [-4.18, 14.01, 10.24], [-2.09, 11.47, 11.72], [-6.26, 8.92, 11.71], [-4.18, 10.19, 12.44], [-4.18, 12.74, 12.46], [-2.09, 10.19, 13.91], [-2.09, 12.74, 13.92], [-4.17, 11.46, 14.68], [-4.16, 14.01, 14.67], [-2.08, 11.46, 16.15], [-6.28, 8.9, 16.21], [-4.14, 10.21, 16.88], [-4.18, 12.68, 16.88], [-2.09, 10.2, 19.43], [-2.11, 12.62, 18.46], [-4.28, 11.58, 19.3], [-4.15, 14.04, 18.89], [-6.26, 11.46, 7.39], [2.09, 3.83, 7.39], [-4.18, 15.29, 7.99], [-0.0, 2.55, 7.91], [-6.26, 10.19, 9.53], [-6.26, 12.74, 9.54], [0.0, 1.28, 10.24], [-0.0, 3.81, 10.24], [-6.26, 11.47, 11.72], [2.09, 3.82, 11.71], [0.0, 0.0, 12.44], [0.0, 2.55, 12.46], [-6.26, 10.19, 13.91], [2.09, 2.55, 13.92], [-0.01, 1.28, 14.66], [0.01, 3.82, 14.66], [-6.27, 11.45, 16.15], [2.1, 3.8, 16.15], [-0.0, 0.02, 16.8], [-0.0, 2.55, 16.88], [-6.25, 10.19, 18.5], [2.06, 2.53, 18.44], [-0.05, 1.27, 19.08], [0.05, 3.83, 19.09], [2.09, 6.36, 7.39], [-2.09, 3.83, 7.39], [0.0, 5.09, 7.99], [-0.0, 7.64, 7.91], [2.09, 5.1, 9.53], [2.09, 7.64, 9.54], [0.0, 6.38, 10.24], [-0.0, 8.91, 10.24], [2.09, 6.37, 11.72], [-2.09, 3.82, 11.71], [0.0, 5.1, 12.44], [0.0, 7.64, 12.46], [2.09, 5.1, 13.91], [-2.09, 2.55, 13.92], [-0.01, 6.38, 14.67], [-0.01, 8.93, 14.68], [2.07, 6.39, 16.16], [-2.08, 3.84, 16.15], [0.0, 5.07, 16.8], [0.0, 7.71, 16.89], [2.09, 5.1, 18.38], [-2.06, 2.57, 18.44], [-0.03, 6.35, 18.88], [0.1, 8.8, 19.33], [-1.05, 1.29, 32.81], [1.3, 1.61, 33.01], [3.38, 4.16, 30.63], [-1.05, 1.29, 30.67], [-1.05, 1.29, 28.36], [0.77, 6.07, 28.36], [3.38, 4.16, 26.07], [-1.05, 1.29, 26.07], [-1.05, 1.3, 23.78], [3.39, 4.17, 23.69], [3.38, 4.18, 21.41], [3.1, 6.39, 21.58], [1.03, 3.84, 32.81], [3.38, 4.16, 33.01], [1.29, 1.61, 30.63], [1.03, 3.84, 30.67], [1.03, 3.84, 28.36], [-1.32, 3.52, 28.36], [1.29, 1.61, 26.07], [1.03, 3.84, 26.07], [1.03, 3.84, 23.78], [1.3, 1.62, 23.7], [-6.99, 11.84, 21.39], [1.05, 3.84, 21.58], [-1.58, 5.75, 32.81], [0.77, 6.07, 33.01], [-1.32, 3.52, 30.63], [-1.58, 5.75, 30.67], [-1.58, 5.75, 28.36], [-3.92, 5.43, 28.36], [-1.32, 3.52, 26.07], [-1.58, 5.75, 26.07], [-1.57, 5.75, 23.8], [-1.32, 3.52, 23.7], [-1.38, 3.49, 21.39], [-1.63, 5.72, 21.62], [0.51, 8.3, 32.81], [-1.31, 3.52, 33.01], [0.77, 6.07, 30.63], [0.51, 8.3, 30.67], [0.51, 8.3, 28.36], [-1.84, 7.98, 28.36], [0.77, 6.07, 26.07], [0.51, 8.3, 26.07], [0.49, 8.28, 23.78], [0.77, 6.07, 23.69], [0.78, 6.05, 21.41], [0.5, 8.3, 21.55], [-4.19, 7.66, 32.81], [-1.84, 7.98, 33.01], [-3.93, 5.43, 30.63], [-4.19, 7.66, 30.67], [-4.19, 7.66, 28.36], [-2.36, 12.44, 28.36], [-3.92, 5.43, 26.07], [-4.19, 7.66, 26.07], [-4.19, 7.66, 23.8], [-3.93, 5.43, 23.75], [-3.92, 5.44, 21.52], [-4.19, 7.66, 21.62], [-2.1, 10.21, 32.81], [-3.92, 5.43, 33.01], [-1.84, 7.98, 30.63], [-2.1, 10.21, 30.67], [-2.1, 10.21, 28.36], [-4.45, 9.89, 28.36], [-1.84, 7.98, 26.07], [-2.1, 10.21, 26.07], [-2.1, 10.21, 23.76], [-1.84, 7.98, 23.7], [-1.88, 7.9, 21.33], [-2.1, 10.21, 21.54], [-6.8, 9.57, 32.81], [-4.45, 9.89, 33.01], [-2.36, 12.44, 30.63], [-6.79, 9.57, 30.67], [-6.8, 9.57, 28.36], [3.38, 4.16, 28.36], [-2.36, 12.44, 26.07], [-6.8, 9.57, 26.07], [-6.81, 9.58, 23.79], [-2.35, 12.44, 23.7], [-2.32, 12.52, 21.32], [-6.74, 9.6, 21.62], [-4.71, 12.12, 32.81], [-2.36, 12.44, 33.01], [-4.45, 9.89, 30.63], [-4.71, 12.12, 30.67], [-4.71, 12.12, 28.36], [1.29, 1.61, 28.36], [-4.45, 9.89, 26.07], [-4.71, 12.12, 26.07], [-4.69, 12.14, 23.78], [-4.44, 9.9, 23.75], [-4.45, 9.89, 21.52], [-4.7, 12.12, 21.56]], "largest_force_eV_per_A": 0.021}, "run_times": ["structure search with the learned potential PET-MAD and D3 (192 atoms): 208 s on 16 vCPUs (Intel Xeon).", "r²SCAN+rVV10 relaxation of a slab in our DFT code, 5 runs (96 to 192 atoms): 103 to 1,050 s each on 16 vCPUs (AMD EPYC).", "r²SCAN+rVV10 single point of a slab in our DFT code, 2 runs (192 atoms): 346 to 584 s each on 60 vCPUs (AMD EPYC, Intel Xeon).", "r²SCAN+rVV10 single point of a slab in our DFT code, 3 runs (96 atoms): 135 to 615 s each on 16 vCPUs (AMD EPYC, Intel Xeon)."]}